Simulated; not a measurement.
{"material": "GaN with Ca on 25% of the cation sites and Hf on 25% of the cation sites, stress-free", "wanted": "its permittivity, stiffness and piezoelectric constants", "series": ["GaN with 12 X on cation sites and 12 Hf on cation sites, in a cell of 48 formula units, stress-free: the element X changes", "GaN with 12 Ca on cation sites and 12 X on cation sites, in a cell of 48 formula units, stress-free: the element X changes", "GaN with n Ca on cation sites and n Hf on cation sites, in a cell of 48 formula units, stress-free: the number n changes"], "method": "Plane-wave PAW DFT in our DFT code, at 0 K, in a neutral periodic cell of 48 formula units, Ga24Ca12Hf12N48, with a smooth cutoff centred at 570 eV (510 in HSE06). Structures were searched with the learned potential PET-MAD, and relaxed on the forces of r²SCAN+rVV10. The cations are in one fixed quasi-random arrangement. The cell's a and c are relaxed, and it keeps its hexagonal shape. Values in r²SCAN, PBEsol, LDA and HSE06 are each relaxed again in that functional, on its own lattice. Gaps are between the last filled and the first empty level on four k-points that include Γ, after a search for lower electronic states. Optical permittivities and Born charges are by perturbation theory, on k-points that our DFT code refines. The ions' harmonic response, the stiffness and the Berry phases are by finite differences on a shifted 2×2×2 k-mesh, and in HSE06 on those four points.", "definitions": "Permittivities are relative and at fixed strain, stiffnesses are at fixed field, and piezoelectric constants are the proper ones. All are those of one domain, with no part from moving walls, hopping defects or a change of phase. Axis 3 is c, from a cation to the anion that it bonds along c, and the tensors are averaged about it. d33f = e33/C33 and e31f = e31 − e33·C13/C33 are a clamped film's, kt² = e33²/(e33² + ε₀·ε33·C33), and the sound speed is the longitudinal one at open circuit. The effective polar frequency is that at which one vibration with all the Born charges' strength would give the ions' part of the permittivity. The shifts are means along axis 3, for a field or a strain along it, and linearity is tested only there. Coordinations are Hoppe's effective ones.", "known_errors": ["Mean errors of r²SCAN+rVV10 against measurements at room temperature, with marks that were set beforehand: undoped wurtzites' stiffness, 5% on 15 values (mark 10%); undoped wurtzites' piezoelectric constants, 17% on 6 values (mark 20%); undoped wurtzites' static permittivity, 8% on 5 values (mark 15%); d33 in wurtzite alloys other than AlScN, 57% on 4 values (mark 30%), which misses; their gain in d33, 37% on 6 changes with doping (mark 50%); wurtzites' optical permittivity, 12% on 11 values (mark 10%) and 37% on 5 changes with doping (mark 50%), which misses.", "For GaN alone, the sizes were off by these amounts: static permittivity +0 to +1% (2 values); stiffness −2 to +5% (5 values); optical permittivity +1% (1 value).", "Most alloys' measured values are films' or resonators', and laboratories differ by up to about half, so that error may not all be the method's. Strained films, GaN's piezoelectric constants and hosts other than AlN, GaN and ZnO weren't checked against measurements.", "Against denser k-meshes, in three alloys, the semilocal permittivities, stiffnesses and e33 moved by 0.2% at most, and the shears' e by under 2%.", "In 8 polar cells VASP, along our DFT code's patterns of shifts, differed on average by 12.6% in the ions' part of ε33, 1.2% in e33 and 0.3% in C33.", "In 12 nitride alloys, the standard deviation between two or three quasi-random arrangements was 0 to 8% in e33, 1 to 12% in d33f and 0 to 5% in ε33."], "phases": {"wurtzite": {"static_permittivity_33": {"r²SCAN+rVV10": 13.76, "r²SCAN": 13.68, "PBEsol": 14.46, "LDA": 14.26, "HSE06": 13.39}, "static_permittivity_11": {"r²SCAN+rVV10": 11.09, "r²SCAN": 11.15, "PBEsol": 11.74, "LDA": 11.47, "HSE06": 10.74}, "optical_permittivity_33": {"r²SCAN+rVV10": 5.91, "r²SCAN": 5.87, "PBEsol": 6.5, "LDA": 6.45, "HSE06": 5.48}, "optical_permittivity_11": {"r²SCAN+rVV10": 5.76, "r²SCAN": 5.72, "PBEsol": 6.3, "LDA": 6.26, "HSE06": 5.34}, "e33_C_per_m2": {"r²SCAN+rVV10": 1.99, "r²SCAN": 1.82, "PBEsol": 1.91, "LDA": 2.1, "HSE06": 1.86}, "e31_C_per_m2": {"r²SCAN+rVV10": -0.56, "r²SCAN": -0.51, "PBEsol": -0.54, "LDA": -0.58, "HSE06": -0.51}, "e15_C_per_m2": {"r²SCAN+rVV10": -0.26, "r²SCAN": -0.23, "PBEsol": -0.25, "LDA": -0.28, "HSE06": -0.23}, "d33_pm_per_V": {"r²SCAN+rVV10": 27.3, "r²SCAN": 22.8, "PBEsol": 27.4, "LDA": 32.1, "HSE06": 22.9}, "d31_pm_per_V": {"r²SCAN+rVV10": -10.5, "r²SCAN": -8.9, "PBEsol": -10.6, "LDA": -12.3, "HSE06": -8.7}, "d15_pm_per_V": {"r²SCAN+rVV10": -4.1, "r²SCAN": -3.7, "PBEsol": -4.2, "LDA": -4.4, "HSE06": -3.4}, "d33f_pm_per_V": {"r²SCAN+rVV10": 12.56, "r²SCAN": 11.13, "PBEsol": 12.51, "LDA": 13.57, "HSE06": 11.38}, "e31f_C_per_m2": {"r²SCAN+rVV10": -1.95, "r²SCAN": -1.71, "PBEsol": -1.88, "LDA": -2.16, "HSE06": -1.73}, "thickness_coupling_kt2_percent": {"r²SCAN+rVV10": 17.0, "r²SCAN": 14.3, "PBEsol": 15.7, "LDA": 18.4, "HSE06": 15.1}, "C33_GPa": {"r²SCAN+rVV10": 159, "r²SCAN": 163, "PBEsol": 153, "LDA": 155, "HSE06": 163}, "C11_GPa": {"r²SCAN+rVV10": 216, "r²SCAN": 214, "PBEsol": 207, "LDA": 220, "HSE06": 219}, "C12_GPa": {"r²SCAN+rVV10": 126, "r²SCAN": 121, "PBEsol": 120, "LDA": 130, "HSE06": 120}, "C13_GPa": {"r²SCAN+rVV10": 111, "r²SCAN": 108, "PBEsol": 107, "LDA": 116, "HSE06": 107}, "C44_GPa": {"r²SCAN+rVV10": 64, "r²SCAN": 64, "PBEsol": 60, "LDA": 62, "HSE06": 66}, "sound_speed_along_c_km_per_s": {"r²SCAN+rVV10": 5.5, "r²SCAN": 5.52, "PBEsol": 5.36, "LDA": 5.41, "HSE06": 5.54}, "gap_eV": {"r²SCAN+rVV10": 1.71, "r²SCAN": 1.71, "PBEsol": 1.32, "LDA": 1.47, "HSE06": 2.44}, "lattice_constants_A": {"r²SCAN+rVV10": [3.45, 5.283], "r²SCAN": [3.455, 5.312], "PBEsol": [3.447, 5.289], "LDA": [3.418, 5.225], "HSE06": [3.457, 5.31]}, "what_explains_them_in_r²SCAN+rVV10": {"c_over_a": 1.531, "mean_u": 0.3943, "least_and_most_buckling_of_a_column_A": [0.24, 0.76], "volume_per_cation_site_A3": 27.23, "density_g_per_cm3": 6.313, "by_element": {"Ga": {"coordination": 3.9, "bond_A": 1.97, "bader_charge_e": 1.62, "born_charge_11_33_e": [2.77, 2.84], "shift_against_N_pm_per_MV_per_cm": 0.36, "shift_against_N_pm_per_percent_of_strain": 0.81}, "Ca": {"coordination": 4.0, "bond_A": 2.317, "bader_charge_e": 1.45, "born_charge_11_33_e": [2.19, 2.29], "shift_against_N_pm_per_MV_per_cm": 0.54, "shift_against_N_pm_per_percent_of_strain": 2.52}, "Hf": {"coordination": 3.9, "bond_A": 2.046, "bader_charge_e": 2.29, "born_charge_11_33_e": [3.45, 3.76], "shift_against_N_pm_per_MV_per_cm": 0.37, "shift_against_N_pm_per_percent_of_strain": 2.03}, "N": {"coordination": 3.4, "bond_A": 2.02, "bader_charge_e": -1.75, "born_charge_11_33_e": [-2.8, -2.94]}}, "largest_shear_stress_that_the_held_shape_leaves_GPa": 2.0, "effective_polar_frequency_11_33_per_cm": [484, 416], "ions'_part_of_the_permittivity_33": {"linear": 7.86, "between fields of ±1 MV/cm": 7.86}, "with_the_ions_clamped": {"e33_C_per_m2": -0.7, "C33_GPa": 318}, "ions'_part_of_e33_C_per_m2": {"linear": 2.69, "between strains of ±0.5%": 2.69}}}}, "changes": {"from": "GaN, stress-free", "the wurtzite phase's static permittivity along c": {"r²SCAN+rVV10": 3.22, "r²SCAN": 3.05, "PBEsol": 3.27, "LDA": 3.56, "HSE06": 3.11, "methods_agree_on_the_sign": "yes"}, "the wurtzite phase's e33, in C/m²": {"r²SCAN+rVV10": 1.2, "r²SCAN": 1.09, "PBEsol": 1.16, "LDA": 1.29, "HSE06": 1.09, "methods_agree_on_the_sign": "yes"}, "the wurtzite phase's d33 with its plane clamped, in pm/V": {"r²SCAN+rVV10": 10.6, "r²SCAN": 9.31, "PBEsol": 10.55, "LDA": 11.59, "HSE06": 9.46, "methods_agree_on_the_sign": "yes"}, "the wurtzite phase's thickness coupling kt², in %": {"r²SCAN+rVV10": 15.4, "r²SCAN": 12.9, "PBEsol": 14.2, "LDA": 16.7, "HSE06": 13.5, "methods_agree_on_the_sign": "yes"}, "the wurtzite phase's C33, in GPa": {"r²SCAN+rVV10": -245, "r²SCAN": -236, "PBEsol": -229, "LDA": -254, "HSE06": -238, "methods_agree_on_the_sign": "yes"}}, "r²SCAN+rVV10_structure_of_the_wurtzite_phase": {"cell_A": [[10.35, 0.0, 0.0], [0.0, 11.951, 0.0], [0.0, 0.0, 10.565]], "fractional_positions": {"Ga": "0.9934 0.0021 0.0022; 0.1714 0.2415 0.9977; 0.9967 0.0146 0.4997; 0.1502 0.2582 0.5068; 0.9922 0.1772 0.7523; 0.1505 0.4093 0.7486; 0.9836 0.6597 0.2595; 0.9897 0.4940 0.5136; 0.9930 0.6563 0.7416; 0.3381 0.1753 0.2628; 0.5073 0.4135 0.2657; 0.5073 0.2533 0.5083; 0.5114 0.9296 0.2664; 0.5111 0.9188 0.7527; 0.8332 0.2496 0.9882; 0.6730 0.0032 0.5079; 0.8397 0.2466 0.5125; 0.6717 0.1707 0.7468; 0.8289 0.4133 0.7466; 0.6673 0.4930 0.9973; 0.8290 0.9141 0.2678; 0.6779 0.4948 0.5106; 0.8334 0.7457 0.5065; 0.6823 0.6596 0.7529", "Ca": "0.9978 0.1658 0.2316; 0.1621 0.4094 0.2402; 0.1564 0.9287 0.2354; 0.1536 0.9199 0.7534; 0.3464 0.0063 0.9973; 0.3362 0.0060 0.4860; 0.3321 0.1673 0.7273; 0.5080 0.4182 0.7416; 0.3281 0.4879 0.0014; 0.3260 0.6724 0.7471; 0.6943 0.0023 0.9959; 0.8412 0.7582 0.9894", "Hf": "0.9878 0.4944 0.9844; 0.1574 0.7462 0.0143; 0.1462 0.7492 0.4923; 0.5071 0.2556 0.0027; 0.5101 0.7472 0.0000; 0.3377 0.6671 0.2540; 0.3234 0.4869 0.4962; 0.5138 0.7511 0.5098; 0.6671 0.1626 0.2568; 0.8243 0.4157 0.2519; 0.6710 0.6654 0.2536; 0.8397 0.9220 0.7224", "N": "0.9568 0.9903 0.1794; 0.1914 0.2332 0.1779; 0.9947 0.1742 0.4483; 0.1449 0.4213 0.4547; 0.9842 0.0291 0.6795; 0.1361 0.2606 0.6887; 0.9982 0.1675 0.9459; 0.1397 0.3992 0.9418; 0.9714 0.5094 0.1801; 0.1532 0.7213 0.2123; 0.9791 0.6533 0.4447; 0.1346 0.9122 0.4562; 0.9898 0.4951 0.7006; 0.1342 0.7386 0.6775; 0.0153 0.6552 0.9269; 0.1510 0.9106 0.9866; 0.3619 0.0142 0.2329; 0.5053 0.2568 0.2071; 0.3302 0.2086 0.4493; 0.5178 0.4176 0.4544; 0.3520 0.9747 0.7050; 0.5264 0.2419 0.6823; 0.3395 0.1945 0.9413; 0.5176 0.4156 0.9580; 0.3574 0.5046 0.2338; 0.5077 0.7573 0.2038; 0.3353 0.6688 0.4556; 0.5339 0.9080 0.4487; 0.3054 0.4867 0.6840; 0.5340 0.7494 0.6969; 0.3319 0.6808 0.9750; 0.5245 0.8986 0.9351; 0.6710 0.9952 0.2171; 0.8108 0.2605 0.1780; 0.6768 0.1658 0.4494; 0.8329 0.4114 0.4482; 0.6680 0.0080 0.6946; 0.8308 0.2553 0.6965; 0.6740 0.1828 0.9338; 0.8216 0.4104 0.9369; 0.6613 0.4991 0.1950; 0.8326 0.7497 0.2145; 0.6748 0.6591 0.4472; 0.8330 0.9139 0.4601; 0.6940 0.5102 0.6873; 0.8371 0.7406 0.6934; 0.6636 0.6473 0.9422; 0.8674 0.9265 0.9036"}}, "run_times": ["one phase's search with PET-MAD, and its r²SCAN+rVV10 relaxations in our DFT code, 2 runs (96 atoms): 199 to 200 s each on 8 vCPUs (AMD EPYC).", "r²SCAN+rVV10 relaxations and responses to fields and strains, for 1 phase, in our DFT code (96 atoms): 164 s on one H200.", "the phases relaxed again in r²SCAN, in our DFT code, with steps from PET-MAD (96 atoms): 81 s on 8 vCPUs (AMD EPYC).", "r²SCAN relaxations and responses to fields and strains, for 1 phase, in our DFT code (96 atoms): 134 s on one H200.", "the phases relaxed again in PBEsol, in our DFT code, with steps from PET-MAD (96 atoms): 73 s on 8 vCPUs (AMD EPYC).", "PBEsol relaxations and responses to fields and strains, for 1 phase, in our DFT code (96 atoms): 102 s on one H200.", "the phases relaxed again in LDA, in our DFT code, with steps from PET-MAD (96 atoms): 65 s on 8 vCPUs (AMD EPYC).", "LDA relaxations and responses to fields and strains, for 1 phase, in our DFT code (96 atoms): 80 s on one H200.", "HSE06 relaxations and responses to fields and strains, for 1 phase, in our DFT code (96 atoms): 301 s on one H200."]}